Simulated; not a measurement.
{"formula": "Ba", "space_group": "Im-3m", "property": "vacancy", "of": {"defect": "Ba vacancy", "charge": 0}, "method": {"name": "r²SCAN supercell, relaxed in a fixed cell", "program": "dft", "known_error": "In 25 pure metals the vacancy's energy was 0.3 eV from the measured one on average and up to 1.1 eV off; no alloy or metallic compound was checked, and of magnetic compounds only two oxides, whose O vacancies were 0.3 and 0.9 eV too high."}, "notes": ["It is in a supercell of 54 atoms that repeats every 15.2 Å.", "Its cell was run without spin, so no moment was looked for."], "caution": "Some of these results are doubtful; see the notes after them.", "values": {"formation_energy_with_its_atom_put_in_its_element_eV": 1.11, "the_same_with_no_atom_moved_eV": 1.27, "element_as": "bcc Ba (space group Im-3m)", "change_of_net_moment_muB": null}, "structure": {"cell": {"a": 5.067}, "sites": [["Ba", "2a", 0, 0, 0]], "relaxed_in": "r²SCAN", "starting_structure": "a measured one from the Crystallography Open Database"}, "ground_state": {"method": "r²SCAN", "program": "dft", "energy_above_hull_meV_per_atom": 0, "magnetic_order": "none"}, "notes_on_the_results": {"notes": ["The energy with no atom moved is rough, since it adds the gain by relaxing as found on the relaxation's coarser k-points.", "Relaxing moves the nearest atoms: 14 Ba by between 0.18 Å inwards and 0.18 Å outwards.", "The final run's finer k-points raised the vacancy's energy by 0.12 eV, which is included. A learned potential (PET-OMat) gave DFT its first guess, and found no other low minimum by pushing the atoms around this vacancy."]}, "run_times": {"this_property": ["The learned potential PET-OMat, relaxations of a supercell with a vacancy (53 atoms, 1 defect position): 33 s on 16 vCPUs (AMD EPYC).", "r²SCAN relaxation in a fixed cell, 2 runs (4 k-points, 4 steps): 28 s (54 atoms) and 49 s (53 atoms) on 16 vCPUs (AMD EPYC).", "r²SCAN single point, 3 runs: from 3 s (1 atom, 6×6×6 k-mesh) to 48 s (53 atoms, 4 k-points) on 4 vCPUs (AMD EPYC), summing to 57 s.", "r²SCAN single point (53 atoms, 54 k-points): 63 s on 16 vCPUs (AMD EPYC).", "Together these used 50 vCPU-minutes.", "Its runs, timed or not, include those on the perfect crystal, but not any shared ones behind its element's energy."]}}